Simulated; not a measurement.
{"film": "amorphous In–Ga–Zn oxide (In:Ga:Zn = 1:4:1)", "defect": "one added H", "method": "Plane-wave PAW DFT in VASP 6.6.1, with the potentials In_d, Ga_d_GW, Zn, O and H, at 450 eV, in a periodic amorphous cell of about 72 metal atoms, made self-consistent at the one k-point (¼, ¼, ¼). Each run begins with a rough one in PBEsol, which in a charged cell gives a BRMIX warning, as it starts from neutral atoms. Every run is a single point at a structure that r²SCAN relaxed in our DFT code, in a cell that a learned potential had quenched. A defect's structure is a minimum from a search about one site. It needn't be the lowest there, nor its charge the stable one. The cell has one defect for about 100 O, and a uniform background cancels any charge. Its O are matched to the perfect film's by the least movement, which also names any vacant site, and a distance from the defect is from the nearest of that site and its H. r²SCAN and LAK are meta-GGAs, and HSE06 is a screened hybrid. A quadrupole coupling, as NMR sees it, is C_Q = eQV_zz/h, where V_zz is the largest principal value in size of the electric field gradient at the nucleus, with the atoms at rest and no spin. η is that tensor's asymmetry, from 0 to 1, and near 1 the sign of C_Q means little. Q is 2.85783 for ²H, −25.58 for ¹⁷O, 772 for ¹¹⁵In, 107 for ⁷¹Ga and 122 for ⁶⁷Zn, in mb (Pyykkö, Mol. Phys. 116, 1328, 2018), the last good to 8%. The cores are frozen, so their polarisation is left out. The atoms described are any H, any hydroxyl's O, the nearest metal to any H on metal and, where electrons are trapped, the nearby metal or pair of metals whose spheres gain most s electrons in r²SCAN. Beside an H, those must also match the metals that hold the electrons in our DFT code. If that leaves no O or no metal, the most changed one is added, which is that within 4 Å whose 1s level the defect moves most, up or down. In, Ga and Zn count as bonded to O within 2.65, 2.35 and 2.5 Å, and to H within 2.45, 2.2 and 2.25, and H to O within 1.3.", "film's_making": "The film is modelled by 8 cubic, periodic and stoichiometric cells of 174 atoms, with no surface and no hydrogen of their own. A learned potential cooled each from a melt, at 10 K/ps from 1,900 to 700 K, at no pressure. r²SCAN relaxed the cells to zero pressure, though a cube keeps a shear stress of about 1 GPa, and aged them: it put a vacancy (neutral, and +2) or a proton at each O, or a hydride beside each metal atom, relaxed, undid that and relaxed again, and kept any form that was over 0.04 eV lower with no O–O or metal–metal bond. A wider search can still find lower ones. A sputtered or ALD film isn't made so, and its structure may differ.", "known_errors": "Against PySCF's r²SCAN with all electrons in 11 small molecules, the gradients at In, Ga and Zn were on average 10 to 12% too small with the usual potentials, and 2 to 4% with semicore ones, which free the next s and p shells. With either they were about 4% too small at O, and 3% too large at H. In four cells of amorphous InGaZnO₄, semicore potentials raised In's by 10%, Ga's by 9% and Zn's by 4%. No value here is corrected for that. In five defects' cells with the usual potentials, a cutoff of 600 eV or four k-points moved an element's in r²SCAN by under 1% on average. No larger cell was tried, and no second code has repeated a film.", "lab_check": "Against seven measured couplings of Zn, Ga and O in crystalline oxides and hydroxides, r²SCAN's median miss was 20%, which misses our bar of 15%, LAK's 20% and HSE06's 18%. r²SCAN's were 20 to 26% too small at three Ga, 43% at the one Zn, and up to 17% too large at three O. With semicore potentials, which we tried afterwards, its median miss was 18%. We found none at In or H, or in a film.", "series": "Quadrupole couplings: added H atoms in amorphous In–Ga–Zn oxide (In:Ga:Zn = 1:4:1)", "cell": {"name": "cell 5, site 85", "atoms_with_no_defect": "In12 Ga48 Zn12 O102", "side_Å": 12.86, "film's_density_g/cm³": 5.53}, "charge": "+1", "hydrogen_is": "a hydroxyl", "atoms_within_4_Å_of_the_defect_or_described_below,_by_their_numbers_in_this_cell,_xyz_in_Å": "H 174: 0.00 0.00 0.00; O 85: 0.15 -0.70 0.65; Ga 18: 2.05 -1.06 0.73; O 149: -2.48 -0.39 -0.56; O 118: 1.40 0.67 -2.17; O 114: 1.19 2.00 1.36; In 2: -1.80 -1.85 1.03; Ga 39: -2.45 1.43 -0.25; O 88: -1.30 2.03 -1.55; Ga 16: -0.35 1.84 2.30; O 83: 2.08 -2.02 -1.03; O 94: -2.05 1.85 1.47; In 4: 0.91 -1.39 -2.67; O 82: 3.15 0.47 0.11; Ga 34: 2.63 1.62 -1.23; O 169: -1.00 -2.16 -2.43; Ga 52: -2.47 -1.09 -2.27; O 100: 1.88 -2.80 1.45; O 78: 2.63 -0.47 2.54; O 157: -2.31 -0.81 2.76; O 134: -0.26 0.68 3.70; In 8: 0.16 3.50 -1.85", "nuclei": [{"nucleus": "²H of atom 174", "is": "a hydroxyl's H", "neighbours_(and_how_many_O_each_metal_has)": "nearest O at 0.967 and 2.57 Å; its O has Ga at 1.93 Å (5 O), In at 2.30 Å (6 O)", "C_Q_MHz": {"r²SCAN": 0.3, "LAK": 0.3, "HSE06": 0.301}, "η": {"r²SCAN": 0.07, "LAK": 0.07, "HSE06": 0.07}}, {"nucleus": "¹⁷O of atom 85", "is": "a hydroxyl's O", "neighbours_(and_how_many_O_each_metal_has)": "Ga at 1.93 Å (5 O), In at 2.30 Å (6 O); H at 0.967 Å", "from_the_defect_Å": 0.97, "in_the_perfect_film": "Ga at 1.87 Å (5 O), Ga at 2.10 Å (5 O), In at 2.18 Å (6 O)", "moved_from_there_Å": 0.56, "in_the_perfect_film_in_r²SCAN": {"C_Q_MHz": 5.63, "η": 0.34}, "C_Q_MHz": {"r²SCAN": 7.46, "LAK": 7.31, "HSE06": 7.61}, "η": {"r²SCAN": 0.8, "LAK": 0.9, "HSE06": 0.77}}, {"nucleus": "⁷¹Ga of atom 18", "is": "the most changed metal within 4 Å", "neighbours": "O at 1.89, 1.93, 1.98, 1.99 and 2.00 Å; nearest metal Ga at 2.86 Å", "from_the_defect_Å": 2.42, "in_the_perfect_film": "O at 1.87, 1.94, 1.98, 2.00 and 2.05 Å; nearest metal Ga at 2.92 Å", "moved_from_there_Å": 0.36, "in_the_perfect_film_in_r²SCAN": {"C_Q_MHz": -5.2, "η": 0.92}, "C_Q_MHz": {"r²SCAN": 12.2, "LAK": 12.6, "HSE06": 12.4}, "η": {"r²SCAN": 0.64, "LAK": 0.63, "HSE06": 0.66}}], "other_atoms_within_4_Å": {"columns": "the atom (and its neighbours), its distance from the defect in Å, C_Q in MHz in the perfect film in r²SCAN, the same here in r²SCAN, LAK and HSE06, and η here in r²SCAN", "rows": ["O 149 (InGa2) 2.57 5.43 5.62 5.22 5.84 0.33", "O 118 (InGaZn) 2.66 -3.72 -3.98 -3.76 -4.17 0.73", "O 114 (InGa2) 2.69 -4.48 -4.48 -4.26 -4.63 0.58", "In 2 (6 O) 2.78 162 219 220 231 0.46", "Ga 39 (4 O) 2.85 11.3 9.2 9.1 9.5 0.93", "O 88 (InGa2) 2.87 5.72 5.45 5.06 5.69 0.15", "Ga 16 (4 O, was 5 O) 2.97 20.0 14.9 15.0 15.6 0.90", "O 83 (In2Ga2, was InGa2) 3.08 3.23 2.39 2.23 2.50 0.78", "O 94 (Ga2Zn) 3.12 4.43 4.60 4.38 4.73 0.68", "In 4 (5 O) 3.14 -201 -147 -146 -155 0.60", "O 82 (InGa3) 3.19 2.86 2.55 2.44 2.65 0.47", "Ga 34 (4 O) 3.32 19.0 20.2 20.3 21.1 0.74", "O 169 (InGa2) 3.40 5.17 5.32 4.91 5.57 0.06", "Ga 52 (4 O) 3.53 17.5 15.8 15.9 16.3 0.52", "O 100 (Ga3) 3.67 4.06 4.32 4.00 4.52 0.38", "O 78 (InGa3) 3.68 3.47 3.24 3.18 3.20 0.78", "O 157 (InGaZn) 3.69 5.32 5.98 5.69 6.11 0.45", "O 134 (Ga3) 3.77 4.79 5.00 4.67 5.17 0.53", "In 8 (5 O) 3.96 390 396 392 417 0.48"]}, "run_times": ["r²SCAN ground state, with core levels and field gradients, in VASP, 2 runs (174 to 175 atoms): 490 to 741 s each on 16 vCPUs (Intel Xeon).", "LAK ground state, with core levels and field gradients, in VASP (175 atoms): 844 s on 16 vCPUs (AMD EPYC).", "HSE06 ground state, with core levels and field gradients, in VASP (175 atoms): 3,318 s on 16 vCPUs (Intel Xeon)."]}